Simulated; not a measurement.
{"formula": "TiCo4Al3", "space_group": "I4/mmm", "property": "magnetic ground state among collinear orders", "method": {"name": "r²SCAN", "program": "dft", "known_error": "On metals of V to Ni other than oxides and halides in our tests, it told rightly whether a magnet has a net moment or is an antiferromagnet in 82 of 96, made strong magnets' net moments 14% too large on average, and gave moments to 13 of 22 that have no magnetic order. Its competing phases and elements may have used one too. Put on one zero, their energies agreed within 0.13 meV per atom in nine of ten, but about one magnetic run in fifty ended in another state."}, "notes": ["The moments are spins alone, and a site's is that within a sphere whose radius is about 0.4 of its atom's shortest bond.", "r²SCAN puts the magnetic metals Cr, Fe and Co too low in energy beside many of their compounds, so one that has been made can seem unstable, most of all where that element is among its competing phases.", "Plain r²SCAN's moments in the antiferromagnetic metals that we tested were about right where the measured ones are large, but 1 to 2 μB too high where those are about 2 μB or less. Plain r²SCAN also gives moments, small or large, to many metals that have no magnetic order."], "caution": "Some of these results are doubtful; see the notes after them.", "structure": {"cell": {"a": 4.096, "c": 11.3}, "sites": [["Ti", "2a", 0, 0, 0], ["Co", "8g", 0, 0.5, 0.1262], ["Al", "2b", 0, 0, 0.5], ["Al", "4e", 0, 0, 0.2518]], "relaxed_in": "r²SCAN", "starting_structure": "a calculated one from the Alexandria database"}, "values": {"magnetic_order": "antiferromagnetic", "kind_of_order_is_decided_in_this_method": true, "net_moment_μB_per_formula_unit": 0.0, "site_moments_μB": {"Co": [0.85, -0.85]}, "list_of_orders": [{"order": "spins opposed in 2/5 of the Co–Co pairs at 2.86 Å and none at 2.90 Å", "energy_meV_per_magnetic_atom": -23}, {"order": "the ground state's order (spins opposed in 1/5 of the Co–Co pairs at 2.86 Å and all at 2.90 Å)", "energy_meV_per_magnetic_atom": -22}, {"order": "spins opposed in all of the Co–Ti pairs at 2.49 Å, 1/5 of the Co–Co pairs at 2.86 Å and none at 2.90 Å (0.2 μB on Ti)", "energy_meV_per_magnetic_atom": -4.8}, {"order": "parallel spins (0.2 μB on Ti and 0.5 μB on Co)", "energy_meV_per_magnetic_atom": 0}]}, "ground_state": {"method": "r²SCAN", "program": "dft", "energy_above_hull_meV_per_atom": 14}, "notes_on_the_results": {"notes": ["By their coarse meshes of k-points, the list's energies can be several meV off.", "Spins are opposed in all of the Co–Co pairs at 2.80 Å and in all at 2.85 Å. The spins form alternating (001) layers, 2.9 Å apart.", "This is the lowest state found from 16 collinear starts. The list's distances and energies, per Co, are from rougher runs with fewer k-points, on the structure relaxed from parallel spins. With the two compared states relaxed and with the full k-points, this state lies 33 meV per Co below parallel spins. The order that is lowest in the list ends 2.5 meV per Co above this one. The list leaves out further states, from −4.8 up."]}}